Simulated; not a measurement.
{"formula": "Co3CuN", "space_group": "Pm-3m", "property": "surface energy and work function", "of": {"face": "(1 0 0)", "terminations": ["Co2N, with CoCu at 1.86 Å beneath it as cut", "CoCu, with Co2N at 1.86 Å beneath it as cut"]}, "method": {"name": "r²SCAN on a slab", "program": "dft", "known_error": "In our r²SCAN tests on four faces of Fe and Ni, work functions were 0.25 to 1.0 eV too low, and Fe's mean surface energy matched measurement; other magnets' are untested."}, "notes": ["The slab was started in the crystal's magnetic order, and no other was tried at the face.", "The surface stress is rough: in our test on one face of a metal, it went from 0.8 to 1.9 N/m with the mesh and the thickness.", "The moments are sizes, for each element's outermost atoms, however deep those lie. Each is within a sphere whose radius is about 0.4 of its atom's shortest bond, so a change in that bond at the face changes the value by that alone.", "The cut breaks 28.9 Co–Co (2.63 Å), 28.9 Co–Cu (2.63 Å) and 7.2 Co–N (1.86 Å) bonds per nm², for the two new faces together.", "The slab's two sides differ, so its energy and stress are their means, and any pair of numbers is in the order of the terminations.", "The slab is bare and stoichiometric. A learned potential (PET-OMat) chose its cut and starting positions, from which r²SCAN relaxed it, with its middle held. A reconstruction may have been missed, and no other thickness was tried.", "The remaining notes are on the crystal's structure and ground state.", "r²SCAN can give a metal moments that are too large, or that the real one lacks, and can choose the wrong order.", "r²SCAN puts the magnetic metals Cr, Fe and Co too low in energy beside many of their compounds, so this crystal's energy above the hull may be too high."], "structure": {"cell": {"a": 3.722}, "sites": [["Co", "3c", 0, 0.5, 0.5], ["Cu", "1a", 0, 0, 0], ["N", "1b", 0.5, 0.5, 0.5]], "relaxed_in": "r²SCAN", "starting_structure": "a calculated one from the Materials Cloud three-dimensional crystals database, as copied in the data set Massive Atomic Diversity", "slab": {"atoms": 15, "thickness_A": 11.2, "surface_cell": {"a": 3.72, "b": 3.72, "gamma": 90.0}}}, "values": {"mean_surface_energy_J_per_m2": 2.02, "work_function_eV": [5.03, 4.91], "mean_tensile_surface_stress_averaged_over_directions_N_per_m": 3.0, "outer_atoms_move_out_from_slab_middle_A": [{"Co": -0.1, "N": 0.11}, {"Co": -0.03, "Cu": -0.05}], "moment_within_spheres_of_topmost_atoms_μB": [{"Co": 1.68}, {"Co": 1.76}], "their_moment_within_spheres_in_the_crystal_μB": [{"Co": 1.57}, {"Co": 1.57}]}, "ground_state": {"method": "r²SCAN", "program": "dft", "energy_above_hull_meV_per_atom": 51, "magnetic_order": "ferromagnetic"}, "run_times": {"this_property": ["The learned potential PET-OMat, first guess at the structure, which DFT may not use (5 atoms): 14 s on 4 vCPUs (AMD EPYC).", "The learned potential PET-OMat, screening and relaxations of candidate slabs, 3 runs (at most 96 atoms): from 35 s (1 face) to 1.9 min (7 faces) on 16 vCPUs, summing to 3.2 min.", "r²SCAN relaxation in a fixed cell (15 atoms, 100 k-points, spin-polarised, cell with vacuum, 5 steps): 74 s on 4 vCPUs (AMD EPYC).", "r²SCAN relaxation in a fixed cell, 4 runs (spin-polarised, cell with vacuum): from 55 s (25 atoms, 49 k-points, 6 steps) to 5.9 min (50 atoms, 28 k-points, 7 steps) on 16 vCPUs (Intel Xeon), summing to 9.6 min.", "r²SCAN single point, 5 runs (spin-polarised): from 29 s (5 atoms, 4,050 k-points) to 3.2 min (10 atoms, 2,046 k-points) on 4 vCPUs, summing to 11 min.", "r²SCAN single point, 5 runs (spin-polarised): from 52 s (20 atoms, 165 k-points, cell with vacuum) to 8.3 min (50 atoms, 66 k-points, cell with vacuum) on 16 vCPUs, summing to 15 min.", "Together these used 8.2 vCPU-hours.", "These runs were for 5 cuts of its faces together."]}}